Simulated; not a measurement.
{"formula": "TiFePt3", "space_group": "C2/c", "property": "magnetocrystalline anisotropy and orbital moments", "method": {"name": "r²SCAN with spin–orbit coupling, in the projected form, by second variation, summed by tetrahedra", "program": "dft", "known_error": "On 20 ferromagnetic metals in our tests, given their measured structures and orders, it had the measured easy direction for 16 and the anisotropy constant within a factor of two for 10, but another order can reverse its sign. r²SCAN has no unique form for spins that can tilt. On 60 random magnets with small cells, in the DFT code but with smearing, older PAW data and coarser k-meshes, the spin–orbit part in its multicollinear form, which we trust less, differed from the projected form's by a median of 21%, and had the other sign for 6. In the projected form, second variation came within 10% of self-consistent runs for 56 of the 58 of those that had both."}, "notes": ["The anisotropy field is 2K/M, the magnetic hardness is √(K/μ₀M²), and the bound on the energy product is for a coercivity as large as that field.", "With so heavy an element, second variation can be a third off a self-consistent result.", "The anisotropy is for 0 K, and includes the dipolar energy. We haven't tested the orbital moments against measurements.", "An element's sites are numbered as they come in the structure.", "The remaining notes are on the crystal's structure and ground state.", "r²SCAN puts the magnetic metals Cr, Fe and Co too low in energy beside many of their compounds, so one that has been made can seem unstable, most of all where that element is among its competing phases.", "r²SCAN can give a metal moments that are too large, or that the real one lacks, and can choose the wrong order."], "structure": {"cell": {"a": 4.676, "b": 14.18, "c": 4.668, "beta": 107.61}, "sites": [["Ti", "4e", 0, 0.1465, 0.25], ["Fe", "4e", 0, 0.3553, 0.25], ["Pt", "4e", 0, 0.5548, 0.25], ["Pt", "4e", 0, 0.7486, 0.25], ["Pt", "4e", 0, 0.9433, 0.25]], "relaxed_in": "r²SCAN", "starting_structure": "a calculated one from the Alexandria database"}, "values": {"anisotropy_constant_MJ_per_m3": 0.83, "anisotropy_energy_meV_per_magnetic_atom": 0.38, "easy_axis": "[0.18 0 1]", "hard_axis": "[1 0 0.13]", "direction_is_clear_of_the_k_point_error": true, "anisotropy_field_T": 3.9, "magnetic_hardness_parameter": 1.93, "bound_on_the_energy_product_kJ_per_m3": 55, "spin_magnetisation_T": 0.53, "orbital_moments_μB": {"spins along [0.18 0 1]": {"Ti": -0.019, "Fe": 0.063, "Pt1": 0.034, "Pt2": 0.039, "Pt3": 0.042}, "spins along b": {"Ti": -0.009, "Fe": 0.074, "Pt1": 0.024, "Pt2": 0.032, "Pt3": 0.038}}}, "ground_state": {"method": "r²SCAN", "program": "dft", "energy_above_hull_meV_per_atom": 72, "magnetic_order": "ferromagnetic"}, "notes_on_the_results": {"notes": ["Spin–orbit coupling is added to the collinear state by second variation. In r²SCAN the spin moments within atomic spheres are Ti −0.25, Fe 3.23, Pt1 0.18, Pt2 0.17, Pt3 0.18 μB.", "The easiest direction is [0.18 0 1]. Spins along b cost 0.381 meV per magnetic atom more, and along [1 0 0.13], the hardest, 1.444. The barrier between the first two is K = 0.83 MJ/m³, to within about 0.17 from the k-points and how they are summed.", "In meV per magnetic atom, the energy along b less that along [0.18 0 1] is made of +0.228 from spin–orbit coupling in second variation with smearing, +0.156 from removing the smearing and −0.004 from the dipolar fields between the atoms (without a sample's shape). Half the change in each element's spin–orbit energy is Ti −0.020, Fe −0.491, Pt +0.608. That splits what two elements cause together equally between them, and would add up to the first part if second order were exact. Here the shares add up to +0.097, which is far from it, so they are at best a rough guide to which element causes the anisotropy.", "Orbital moments are means over a site's atoms, projected on orthogonalised (Löwdin) atomic orbitals, in second variation, and positive where parallel to the atom's spin.", "The dipolar part is summed over the spin density of the run without spin–orbit coupling. It leaves out each atom's field on itself, taking an atom to be all the points that lie nearest to it.", "In its projected form, r²SCAN sees the spin density only along the direction that is being tested, so a tilt of the spins away from that direction has no exchange field.", "The finest k-mesh has 9,072 points. The directions' energies are summed on it by tetrahedra, which have no smearing but converge more slowly with the k-mesh. The density, the spin and orbital moments and the elements' shares have a Gaussian smearing of 0.1 eV. The PAW data and the cutoff, of 627 eV, are the defaults of the DFT code."]}, "run_times": {"this_property": ["r²SCAN single point (10 atoms, 336 k-points, spin-polarised): 41 s on 8 vCPUs (Intel Xeon).", "NumPy and SciPy, dipolar sum over the spin density: 5 s on 8 vCPUs (Intel Xeon).", "r²SCAN single point with force-theorem magnetic anisotropy, continued from the converged state, 2 runs (10 atoms, 336 k-points, spin-polarised): 7.2 min (2,688-point k-mesh for the non-self-consistent bands) and 16 min (9,072-point k-mesh for the non-self-consistent bands) on 8 vCPUs (Intel Xeon).", "Together these used 3.2 vCPU-hours."]}}